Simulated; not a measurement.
{"formula": "ZnCo3O7", "space_group": "R-3", "property": "band gap and magnetic moments under pressure", "method": {"name": "r²SCAN+U (U = 2.3 eV on Co), from cells of slightly less and more volume with the shape and atoms relaxed, at 0 K", "program": "dft", "known_error": "In our tests of r²SCAN on nine mostly stiff crystals without moments, the gap's dE/d ln V was on average 1.0 eV from the measured one and its dE/dP 7 meV per GPa, though a soft crystal's error per GPa can be many times that, and those tests say nothing of a magnet's slopes."}, "notes": ["The remaining notes are on the crystal's structure and ground state.", "In our tests on oxides, the gap in r²SCAN with a U missed measured ones by 0.5 eV on average, and was about as often too wide as too narrow.", "r²SCAN+U can choose the wrong magnetic order, or give one to a crystal that really has none."], "caution": "The crystal's structure or ground state is in some doubt; see the notes after the results.", "structure": {"cell": {"a": 7.416, "c": 14.065}, "sites": [["Zn", "6c", 0, 0, 0.1285], ["Co", "18f", 0.0469, 0.242, 0.664], ["O", "6c", 0, 0, 0.2673], ["O", "18f", 0.0493, 0.2398, 0.4009], ["O", "18f", 0.0554, 0.2615, 0.9288]], "relaxed_in": "r²SCAN+U (U = 2.3 eV on Co)", "starting_structure": "a guess, made by putting other elements into another crystal's structure, and relaxing or resizing it with learned potentials"}, "values": {"gap_slope_with_pressure_meV_per_GPa": -10.2, "gap_slope_with_log_volume_eV": 1.07, "least_direct_gap_slope_with_log_volume_eV": 1.07, "log_moment_slope_with_log_volume": 0.46, "hydrostatic_bulk_modulus_GPa": 105}, "ground_state": {"method": "r²SCAN+U", "program": "dft", "energy_above_hull_meV_per_atom": 168, "band_gap_eV": 1.36, "magnetic_order": "antiferromagnetic"}, "notes_on_the_results": {"notes": ["With 2% less and more volume (steps of 0.02 in ln V), and the shape and atoms relaxed, in the same magnetic order, the pressure changes by +2.20 and −2.01 GPa, which is a bulk modulus of 105 GPa. Each 1% of volume changes a by 0.14% and c by 0.71%.", "The r²SCAN+U gap changes by −22 meV when squeezed and by +20 meV when stretched, so dE/d ln V is 1.07 eV and dE/dP is −10.2 meV per GPa.", "The gap stays direct, so the least direct gap has nearly the same slope.", "The integral of the spin density's size, which is 0.34 μB per atom, changes by −0.90% when squeezed and by +0.94% when stretched, so d ln m/d ln V is 0.46.", "The remaining notes are on the crystal's structure and ground state.", "In its magnetic order, a distortion strains the crystal by up to 0.3% and shifts atoms by up to 0.02 Å, which is averaged out in the structure that is given."]}, "run_times": {"this_property": ["r²SCAN+U relaxation in a fixed cell, 9 runs (22 atoms, 175 k-points, spin-polarised): from 77 s (2 steps) to 4.2 min (6 steps) on 16 vCPUs (AMD EPYC), summing to 26 min.", "r²SCAN+U single point with band energies, 3 runs (22 atoms, 175 k-points, spin-polarised): from 58 s to 67 s (both of those: bands at 70 k-points) on 16 vCPUs (AMD EPYC), summing to 3.1 min.", "Together these used 7.7 vCPU-hours."]}}